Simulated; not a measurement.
{"formula": "CaRu2GeC", "space_group": "Cmcm", "property": "surface energy and work function", "of": {"face": "(0 0 1)", "terminations": ["Ru, with C at 0.41 Å beneath it as cut", "CaGe, with Ru at 1.42 Å beneath it as cut"]}, "method": {"name": "r²SCAN on a slab", "program": "dft", "known_error": "In our r²SCAN tests, work functions were 0.2 eV too low on average and up to 0.7 (37 faces of 16 crystals), and five elements' mean surface energies within 21% of measurement; compounds' are untested."}, "notes": ["The surface stress is rough: in our test on one face of a metal, it went from 0.8 to 1.9 N/m with the mesh and the thickness.", "The cut breaks 23.2 Ca–Ru (3.24 to 3.51 Å), 13.9 Ru–Ge (2.52 to 2.54 Å), 9.3 Ca–C (2.73 Å) and 4.6 Ru–Ru (2.84 Å) bonds per nm², for the two new faces together.", "The slab's two sides differ, so its energy and stress are their means, and any pair of numbers is in the order of the terminations.", "The slab is bare and stoichiometric. A learned potential (PET-OMat) chose its cut and starting positions, from which r²SCAN relaxed it, with its middle held. A reconstruction may have been missed, and no other thickness was tried."], "values": {"mean_surface_energy_J_per_m2": 1.64, "work_function_eV": [4.64, 3.05], "mean_tensile_surface_stress_averaged_over_directions_N_per_m": 1.3, "outer_atoms_move_out_from_slab_middle_A": [{"Ru": -0.18}, {"Ca": -0.2, "Ge": -0.11}]}, "structure": {"cell": {"a": 3.931, "b": 10.971, "c": 7.295}, "sites": [["Ca", "4c", 0, 0.4556, 0.25], ["Ru", "8f", 0, 0.1629, 0.0556], ["Ge", "4c", 0, 0.731, 0.25], ["C", "4a", 0, 0, 0]], "relaxed_in": "r²SCAN", "starting_structure": "a calculated one, made by putting other elements into a structure from the Materials Project or the Crystallography Open Database and relaxing it with the learned potential PET-OMat", "slab": {"atoms": 20, "thickness_A": 14.6, "surface_cell": {"a": 3.93, "b": 5.83, "gamma": 70.3}}}, "ground_state": {"method": "r²SCAN", "program": "dft", "energy_above_hull_meV_per_atom": 49, "magnetic_order": "none"}, "notes_on_the_results": {"notes": ["Another cut of this face gives 1.64 J/m²."]}, "run_times": {"this_property": ["The learned potential PET-OMat, first guess at the structure, which DFT may not use (10 atoms): 12 s on 4 vCPUs (AMD EPYC).", "The learned potential PET-OMat, screening and relaxations of candidate slabs, 3 runs (at most 112 atoms): from 37 s (1 face) to 5.9 min (15 faces) on 16 vCPUs (AMD EPYC), summing to 7.4 min.", "r²SCAN relaxation in a fixed cell, 4 runs (cell with vacuum): from 63 s (20 atoms, 100 k-points, 7 steps) to 2.0 min (40 atoms, 35 k-points, 6 steps) on 16 vCPUs (Intel Xeon), summing to 6.2 min.", "r²SCAN single point, 8 runs: from 20 s (10 atoms, 1,764 k-points) to 2.9 min (10 atoms, 1,500 k-points) on 16 vCPUs, summing to 11 min.", "Together these used 6.6 vCPU-hours.", "These runs were for 4 cuts of its faces together."]}}